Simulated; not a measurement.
{"formula": "Co3Ir2", "space_group": "C2/m", "property": "Mössbauer parameters", "of": {"nucleus": "193Ir"}, "method": {"name": "r²SCAN", "program": "dft", "known_error": "These runs use the DFT code's usual PAW data, as the ground state did."}, "notes": ["The hyperfine field rests on the calculated magnetic order, leaves out its orbital and dipolar parts, which can be as large, and isn't given as a value. It has hardly been tested at this nucleus, and may be several times off.", "Spin–orbit coupling is left out, which can move the gradients at and beside Ir. In our tests it moved some heavy elements' by next to nothing, and Bi's in Bi₂Se₃ by over half.", "The gradients are those of the magnetic state, whose order, uneven filling of the orbitals or slight distortion can give a site a gradient or an asymmetry that the structure's symmetry forbids.", "The remaining notes are on the crystal's structure and ground state.", "r²SCAN puts the magnetic metals Cr, Fe and Co too low in energy beside many of their compounds, so one that has been made can seem unstable, most of all where that element is among its competing phases.", "r²SCAN can give a metal moments that are too large, or that the real one lacks, and can choose the wrong order."], "values": {"sites": {"Ir": {"isomer_shift_mm_per_s": 0.57, "quadrupole_splitting_mm_per_s": -0.66, "Vzz_1e21_V_per_m2": -3.97, "asymmetry": 0.66, "Vzz_axis": "at 25° to its shortest bond (to Co)", "contact_hyperfine_field_T": null}}}, "structure": {"cell": {"a": 8.218, "b": 3.664, "c": 5.811, "beta": 134.43}, "sites": [["Co", "2a", 0, 0, 0], ["Co", "4i", 0.2032, 0, 0.5991], ["Ir", "4i", 0.4037, 0, 0.2041]], "relaxed_in": "r²SCAN", "starting_structure": "a calculated one from the Alexandria database"}, "ground_state": {"method": "r²SCAN", "program": "dft", "energy_above_hull_meV_per_atom": 68, "magnetic_order": "ferromagnetic"}, "notes_on_the_results": {"notes": ["The parameters are for atoms at rest. Velocities are for the γ ray of 73 keV. The splitting has the sign of eQVzz, for the ground level's tabulated quadrupole moment Q of +751 mb (Stone, IAEA, INDC(NDS)-0833, 2021).", "At Ir the calculation gives a contact hyperfine field of −81.2 T, counted as positive along the crystal's net spin moment.", "By Löwdin's projections in the DFT code, Ir's d orbitals hold 8.06 electrons, and dxy + dx²−y² − (dxz + dyz)/2 − dz² is −0.02, with z along the axis of Vzz. These counts move charge from anions to cations, so they compare only between sites with like neighbours, and to about 0.03 electron. A positive imbalance makes Vzz more positive, but uneven p orbitals, which aren't counted, often outweigh it.", "The isomer shift is against Ir metal, from the density at the nucleus by a straight line that is fitted to the measured shifts of 7 sites. So few sites make the known error itself unsure, and five of them are complex ions, which we calculated in salts of our own choice."]}, "run_times": {"this_property": ["r²SCAN single point with electric field gradients (5 atoms, 6,600 k-points, spin-polarised): 3.7 min on 16 vCPUs (Intel Xeon).", "r²SCAN single point with electric field gradients on a coarser k-mesh as a check (5 atoms, 3,072 k-points, spin-polarised): 50 s on 16 vCPUs (Intel Xeon).", "r²SCAN single point (5 atoms, 1,568 k-points, spin-polarised): 49 s on 16 vCPUs (AMD EPYC).", "Together these used 86 vCPU-minutes."]}}